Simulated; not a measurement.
{"formula": "TlIn2Br2Cl", "space_group": "I4/mmm", "property": "relaxed structure and formation energy", "method": {"name": "r²SCAN+rVV10", "program": "our DFT code"}, "notes": ["A learned potential took the relaxation's first steps, and DFT finished it. No distortion of lower symmetry was looked for, except any that an order of spins or orbitals brings, so the crystal may be unstable against one.", "The values with spin–orbit coupling rest on a further run, with no atom moved. All the others leave it out. In our tests on six compounds, our DFT code and VASP differed by 0.01 eV per atom on average in the coupling's effect on the formation energy.", "The hull is built from a list of measured and predicted phases of these elements, in the same method. Most of those were relaxed by a learned potential and then loosely by DFT, which in a few left the potential's cell as it was.", "Without spin–orbit coupling, which lowers free atoms of Tl, Pb, Bi and Po, the cohesive energy is too high.", "The formation energy is relative to hcp Tl, fcc In, solid Br₂ and Cl₂ molecules.", "Our list of phases has no other structure of this formula, so none was compared.", "Without spin–orbit coupling, the gap in r²SCAN+rVV10 of a halide of Tl or Pb is typically about 10% too narrow.", "With spin–orbit coupling a gap in r²SCAN+rVV10 is usually too narrow, so it needn't be nearer the real one than the gap without."], "structure": {"cell": {"a": 4.586, "c": 19.461}, "sites": [["Tl", "2a", 0, 0, 0], ["In", "4e", 0, 0, 0.3377], ["Br", "4e", 0, 0, 0.1701], ["Cl", "2b", 0, 0, 0.5]], "relaxed_in": "r²SCAN+rVV10", "before_relaxation": {"source": "a calculated one from the Alexandria database", "space_group": "I4/mmm", "cell": {"a": 4.684, "c": 19.869}, "sites": [["Tl", "2a", 0, 0, 0], ["In", "4e", 0, 0, 0.3371], ["Br", "4e", 0, 0, 0.1687], ["Cl", "2b", 0, 0, 0.5]]}}, "values": {"formation_energy_eV_per_atom": -0.832, "energy_above_hull_meV_per_atom": 75, "cohesive_energy_eV_per_atom": 2.82, "band_gap_eV": 1.28, "gap_is_direct": true, "least_direct_gap_eV": 1.28, "density_g_per_cm3": 5.11, "volume_Å3_per_atom": 34.1, "magnetic_order": "none", "formation_energy_with_spin_orbit_eV_per_atom": -0.796, "band_gap_with_spin_orbit_eV": 1.17, "least_direct_gap_with_spin_orbit_eV": 1.17, "dimensions_of_bonding": 3, "is_polar": false, "nearest_neighbours_Å": {"In–Cl": 3.16, "Tl–Cl": 3.24, "In–Br": 3.25}, "neighbours": {"Tl": "4 Cl at 3.24 Å and 2 Br at 3.31 Å [TlCl₄Br₂ octahedron]", "In": "1 Cl at 3.16 Å and 5 Br (4 at 3.25 and 1 at 3.26 Å) [InClBr₅ octahedron]", "Br": "5 In (4 at 3.25 and 1 at 3.26 Å) and 1 Tl at 3.31 Å", "Cl": "2 In at 3.16 Å and 4 Tl at 3.24 Å"}, "lowest_mixture_of_other_formulas": [{"formula": "InBr", "space_group": "Cmcm", "share_of_atoms": 0.5, "formation_energy_eV_per_atom": -0.741, "structure_is_from": "the Materials Project"}, {"formula": "Tl3InCl6", "space_group": "P4_2/m", "share_of_atoms": 0.278, "formation_energy_eV_per_atom": -1.358, "structure_is_by_analogy": true}, {"formula": "TlBr", "space_group": "Pm-3m", "share_of_atoms": 0.167, "formation_energy_eV_per_atom": -0.954, "structure_is_from": "the Materials Project"}, {"formula": "In", "share_of_atoms": 0.056}], "energy_above_that_mixture_meV_per_atom": 75}, "notes_on_the_results": {"notes": ["Through its 2 Br and 4 Cl, Tl shares edges with 4 Tl and 8 In, and corners with 4 Tl (Tl–Cl–Tl 180°) and 2 In. Through its 5 Br and 1 Cl, In shares edges with 4 Tl and 8 In, and corners with 1 Tl and 5 In (In–Cl/Br–In 175 to 180°).", "No moments survive from a start with parallel spins.", "The band gap is direct, at the zone-boundary point k = (0.5, 0, 0.5). Here k is in the reciprocal axes of the conventional cell."], "on_the_method": {"known_error": "On compounds with a large volume per atom in our tests, it missed measured formation enthalpies by 0.06 eV per atom and volumes by 1.7% on average. Its competing phases and elements may have used any of our builds. Put on one zero, their energies agreed within 0.13 meV per atom in nine of ten, but about one magnetic run in fifty ended in another state."}}, "run_times": {"relaxation_and_ground_state": ["The learned potential PET-MAD, first guess at the structure, which DFT may not use (6 atoms): 10 s on 4 vCPUs (Intel Xeon).", "Our DFT code, r²SCAN+rVV10 single point, 2 runs (6 atoms): 8 s (36 k-points) and 9 s (75 k-points, spin-polarised) on 4 vCPUs (Intel Xeon).", "Our DFT code, r²SCAN+rVV10 relaxation (6 atoms, 75 k-points, 7 steps): 12 s on 4 vCPUs (Intel Xeon).", "Our DFT code, r²SCAN+rVV10 relaxation (6 atoms, 243 k-points, 4 steps): 7 s on 16 vCPUs (Intel Xeon).", "Our DFT code, r²SCAN+rVV10 single point with band energies, 2 runs (6 atoms, 75 k-points): 7 s (bands at 18 k-points) and 13 s (bands at 50 k-points) on 4 vCPUs (Intel Xeon).", "Our DFT code, r²SCAN+rVV10+SOC single point with band energies (6 atoms, 36 k-points, bands at 7 k-points): 15 s on 4 vCPUs (Intel Xeon).", "Our DFT code, r²SCAN+rVV10+SOC single point with band energies (6 atoms, 36 k-points, with a search for the band edges over many further k-points): 9 s on 16 vCPUs (Intel Xeon).", "Together these used 9.2 vCPU-minutes."]}}